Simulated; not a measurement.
{"formula": "BaSe2S", "space_group": "P-42_1m", "property": "second-order optical susceptibility", "method": {"name": "r²SCAN perturbation theory to third order, for the electrons at low frequency with the ions held, on the structure from r²SCAN+rVV10", "program": "The DFT code, with our own scripts for the figures over directions", "known_error": "In our tests on CdTe, ZnGeP₂, GaAs and ZnO, whose gaps in r²SCAN are under 1.5 eV, the largest entries were 1.2, 1.2, 1.35 and 3.2 times those measured with infrared light (ZnO's by Zu et al., arXiv:2304.14532), and a smaller entry was far rougher."}, "notes": ["The response has local fields but no excitons, and keeps r²SCAN's own gap, which is about 1.3 eV on its k-mesh, though a mesh can miss the band edges.", "d is half of χ⁽²⁾, in Voigt's notation with x, y and z along a, b and c. Symmetry, and Kleinman's at low frequency, gives the entries that aren't listed, and all change sign in the inverted crystal.", "A powder's d is Kurtz and Perry's root mean square over orientations, which ignores phase matching. The largest d is a size, without its sign.", "The remaining notes are on the crystal's structure and ground state.", "The gap in r²SCAN+rVV10 is typically 20 to 30% too narrow, by our tests."], "structure": {"cell": {"a": 7.139, "c": 4.301}, "sites": [["Ba", "2a", 0, 0, 0], ["Se", "4e", 0.1872, 0.6872, 0.4787], ["S", "2c", 0, 0.5, 0.1984]], "relaxed_in": "r²SCAN+rVV10", "starting_structure": "a calculated one from the Open Quantum Materials Database"}, "values": {"powder_d_pm_per_V": 2.79, "largest_d_with_pump_and_harmonic_polarised_alike_pm_per_V": 3.81, "light_polarised_for_that_d": "at θ = 55° from z and φ = 45° from x", "d_pm_per_V": {"d14": -3.3}, "refractive_indices_for_light_polarised": {"across c": 2.593, "along c": 2.41}, "miller_ratio_pm_per_V": 0.018}, "ground_state": {"method": "r²SCAN+rVV10", "program": "dft", "energy_above_hull_meV_per_atom": 52, "magnetic_order": "none"}, "notes_on_the_results": {"notes": ["Miller's ratio is the powder's d over the cube of the mean linear susceptibility. The run bounds its own numerical error at 0.05 pm/V in an entry of d."]}, "run_times": {"this_property": ["r²SCAN DFPT Raman tensors and χ⁽²⁾ with their ground state (8 atoms, 96 k-points, 324-point k-mesh for the density and further k-points of its own for the field's response): 2.8 min on 16 vCPUs (AMD EPYC)."]}}